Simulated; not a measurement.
{"formula": "InAs", "space_group": "F-43m", "property": "the electronic and static permittivities, Born charges and optical vibrations at Γ", "method": {"name": "the dielectric response, starting from the crystal as relaxed in PBE0", "program": "our DFT code", "as_run": ["Our DFT code calculated the response to a field and the vibrations at Γ by perturbation theory in PBE0, for the relaxed crystal."], "in_general": "Perturbation theory gives the electronic permittivity and, except in most magnets, the Born charges. Where it can't take the ground state's functional, another stands in. Harmonic vibrations give the ions' part. Against measurements, r²SCAN's electronic permittivity was typically 5% off (HSE06's 2%), at worst 31% high or 66% low, and the top frequency 3%. Across 120 crystals, r²SCAN's static permittivity was typically 4% off below 20, and 21% above. Our DFT code gives the electrons' response and force constants. A repeat uses VASP. Our own scripts take slopes where runs give only forces or Berry phases, impose symmetry and sum rules, find the modes, and apply Gonze and Lee's formulas."}, "notes": ["Our DFT code calculated the response to a field and the vibrations at Γ by perturbation theory in PBE0, for the relaxed crystal."], "caution": "Some of these results are doubtful; see the notes after them.", "structure": {"cell": {"a": 6.101}, "sites": [["In", "4a", 0, 0, 0], ["As", "4c", 0.25, 0.25, 0.25]], "relaxed_in": "PBE0", "starting_structure": "a measured one from the Crystallography Open Database"}, "values": {"electronic_permittivity": null, "static_permittivity": null, "refractive_index": null, "birefringence": null, "lowest_optical_vibration_at_Γ_in_cm⁻¹": null, "highest_vibration_at_Γ_without_the_longitudinal_shift_in_cm⁻¹": null, "highest_vibration_at_Γ_with_the_longitudinal_shift_in_cm⁻¹": null}, "notes_on_the_results": {"notes": ["This tool's values are printed only as calculated, and are too unsure to count as results. The response to a field didn't converge with the k-points of our usual mesh, nor with those of a finer one.", "Electronic permittivity ε∞, with the ions held: 11.10. Well below the gap and above the vibrations, the mean gives a refractive index of 3.332.", "Born charges in e, as means over directions: In +2.60, As −2.60.", "Static permittivity, with the ions free and the cell held: 13.9. The ions' part comes from the vibration at 215 cm⁻¹, whose kinetic energy is 61% As and 39% In.", "Optical vibrations at Γ, without the longitudinal shift, in cm⁻¹: 215* (×3). Those marked * are infrared-active. With the field that a long polar wave brings, the highest frequency in any direction is 240 cm⁻¹."], "on_the_method": {"caveats": ["This tool's values are printed only as calculated, and are too unsure to count as results."]}}, "run_times": {"this_calculation": ["Our DFT code, PBE0 DFPT Γ-point phonons with their ground state (2 atoms, 9×9×9 k-mesh): 67 s on 32 vCPUs (AMD EPYC).", "Our DFT code, PBE0 single point (2 atoms, 5×5×5 k-mesh): 6 s on 16 vCPUs (Intel Xeon).", "Our DFT code, PBE0 DFPT permittivity and Born charges with their ground state, 2 runs (2 atoms): 22 s (5×5×5 k-mesh) and 76 s (8×8×8 k-mesh) on 16 vCPUs (Intel Xeon).", "Together these used 63 vCPU-minutes."]}}